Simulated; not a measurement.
{"formula": "Ba2YAg5S6", "space_group": "C2/m", "property": "phonon spectrum", "method": {"name": "harmonic phonons by finite displacements in r²SCAN", "program": "The DFT code for the forces and phonopy 4.13 for the interpolation, with our own scripts for the force constants and sums", "known_error": "In our tests of r²SCAN on insulators without moments, the highest optical frequency at Γ, without any longitudinal shift, was typically 1.3% from the measured one (91 crystals) and the entropy at 298 K 1.2% (62), with nine in ten within about 6 and 4%, but one soft polar mode was 30% too low."}, "notes": ["The force constants are from frozen waves at 6 distinct wavevectors, on a superlattice that is at least 8 Å across.", "The LO–TO splitting is from Born charges and ε∞ found by perturbation theory with r²SCAN.", "The optical frequencies at Γ are without the shift of the longitudinal modes.", "On a superlattice under 10 Å across the displacements may be off by 5% or more, since it has few of the long waves on which they rest.", "The sums over the modes are given whether or not the crystal survives to each temperature, and leave out anharmonicity and thermal expansion.", "An instability between the calculated wavevectors could be missed, as could a weak one to a uniform strain.", "The Debye temperature is that of a Debye spectrum with the same mean frequency, and can lie far from the usual one, which rests on the sound waves.", "The dispersion's lines are in the reciprocal axes of the conventional cell, and run from Γ up to the wave that doubles the primitive cell. A point with * is interpolated, which is least sure for the lowest branches, and can make a real mode imaginary. At ζ = 0 the longitudinal modes have their shift for that direction. On a superlattice under 10 Å across, a low mode with * can be off by half or more, as one was in our test of HfVGe.", "Wavevectors q are in the reciprocal axes of the conventional cell.", "The remaining notes are on the crystal's structure and ground state.", "r²SCAN puts Cu's and Ag's filled d levels too high, so such a compound's gap is typically 0.6 to 1.1 eV too narrow, and can close."], "structure": {"cell": {"a": 13.948, "b": 4.183, "c": 11.218, "beta": 95.14}, "sites": [["Ag", "2a", 0, 0, 0], ["Ag", "4i", 0.0185, 0, 0.2522], ["Ag", "4i", 0.3557, 0, 0.0419], ["Ba", "4i", 0.2537, 0, 0.7036], ["Y", "2d", 0, 0.5, 0.5], ["S", "4i", 0.1253, 0, 0.4527], ["S", "4i", 0.1586, 0, 0.1007], ["S", "4i", 0.4126, 0, 0.2673]], "relaxed_in": "r²SCAN", "starting_structure": "a calculated one from the Materials Project"}, "values": {"has_imaginary_modes": false, "highest_frequency_cm-1": 334, "optical_frequencies_at_gamma_cm-1": [32, 38, 39, 49, 54, 58, 67, 68, 73, 75, 78, 79, 86, 86, 86, 94, 100, 103, 118, 121, 126, 165, 166, 170, 176, 184, 188, 199, 203, 213, 223, 226, 231, 232, 248, 261, 278, 288, 325], "highest_longitudinal_frequency_at_gamma_cm-1": 334, "frequencies_at_zone_boundary_cm-1": {"q = (0, 0, 1/2)": [20, 24, 26, 28, 43, 50, 53, 54, 57, 62, 68, 70, 71, 73, 81, 83, 84, 85, 93, 95, 106, 119, 122, 129, 165, 170, 177, 187, 188, 191, 197, 199, 216, 225, 225, 229, 249, 260, 278, 281, 288, 326], "q = (1/2, 1/2, 1/2)": [26, 37, 51, 53, 58, 59, 62, 62, 66, 71, 72, 74, 79, 79, 81, 83, 87, 91, 104, 113, 116, 122, 131, 159, 173, 179, 182, 197, 200, 209, 214, 217, 228, 233, 234, 236, 244, 264, 266, 275, 285, 318], "q = (1/2, 1/2, 0)": [26, 40, 48, 55, 58, 60, 61, 63, 64, 70, 73, 74, 76, 80, 82, 83, 89, 90, 103, 113, 117, 123, 131, 158, 176, 180, 180, 197, 200, 210, 214, 218, 228, 229, 232, 237, 244, 266, 268, 274, 283, 318], "q = (1, 0, 0)": [27, 38, 43, 46, 46, 50, 52, 55, 60, 63, 69, 70, 72, 75, 76, 77, 83, 89, 92, 96, 99, 119, 126, 132, 161, 165, 171, 179, 185, 187, 189, 195, 220, 222, 227, 235, 250, 254, 266, 280, 300, 326], "q = (1, 0, 1/2)": [27, 41, 44, 47, 49, 50, 50, 54, 58, 62, 70, 72, 73, 78, 78, 81, 82, 83, 89, 91, 105, 119, 125, 130, 158, 166, 171, 177, 185, 186, 197, 205, 214, 224, 225, 230, 250, 251, 266, 282, 303, 324]}, "dispersion_cm-1": {"(ζ, 0, 0)": {"ζ = 0": [0, 0, 0, 32, 38, 39, 49, 54, 58, 67, 68, 73, 76, 78, 79, 86, 86, 86, 94, 100, 106, 120, 122, 138, 166, 166, 170, 176, 184, 188, 199, 205, 223, 225, 226, 232, 248, 259, 261, 278, 288, 333], "ζ = 1/2*": [23, 25, 33, 37, 45, 47, 53, 53, 56, 63, 68, 73, 76, 76, 79, 80, 84, 86, 88, 96, 108, 123, 126, 130, 165, 167, 169, 177, 186, 187, 189, 201, 222, 223, 227, 234, 251, 255, 263, 280, 294, 329], "ζ = 1": [27, 38, 43, 46, 46, 50, 52, 55, 60, 63, 69, 70, 72, 75, 76, 77, 83, 89, 92, 96, 99, 119, 126, 132, 161, 165, 171, 179, 185, 187, 189, 195, 220, 222, 227, 235, 250, 254, 266, 280, 300, 326]}, "(0, ζ, 0)": {"ζ = 0": [0, 0, 0, 33, 38, 39, 49, 54, 58, 67, 68, 73, 75, 78, 79, 86, 86, 86, 94, 100, 103, 117, 121, 126, 165, 169, 176, 184, 188, 199, 203, 213, 219, 223, 231, 232, 248, 260, 261, 278, 288, 325], "ζ = 1/2*": [26, 39, 48, 55, 58, 60, 61, 65, 65, 71, 72, 73, 74, 80, 82, 84, 88, 90, 106, 112, 114, 122, 133, 158, 176, 179, 182, 198, 199, 212, 212, 217, 228, 231, 233, 237, 244, 265, 267, 273, 285, 318], "ζ = 1": [27, 38, 43, 46, 46, 50, 52, 55, 60, 63, 69, 70, 72, 75, 76, 77, 83, 89, 92, 96, 99, 119, 126, 132, 161, 165, 171, 179, 185, 187, 189, 195, 220, 222, 227, 235, 250, 254, 266, 280, 300, 326]}, "(0, 0, ζ)": {"ζ = 0": [0, 0, 0, 32, 38, 39, 49, 54, 58, 67, 68, 73, 75, 78, 79, 86, 86, 86, 94, 100, 104, 118, 122, 127, 166, 170, 176, 184, 188, 191, 199, 203, 213, 223, 226, 232, 248, 259, 278, 282, 288, 326], "ζ = 1/4*": [12, 14, 29, 32, 35, 41, 49, 54, 57, 66, 67, 71, 75, 76, 81, 84, 85, 90, 90, 95, 106, 119, 122, 128, 166, 170, 176, 186, 188, 191, 198, 201, 214, 223, 226, 231, 248, 259, 278, 282, 288, 326], "ζ = 1/2": [20, 24, 26, 28, 43, 50, 53, 54, 57, 62, 68, 70, 71, 73, 81, 83, 84, 85, 93, 95, 106, 119, 122, 129, 165, 170, 177, 187, 188, 191, 197, 199, 216, 225, 225, 229, 249, 260, 278, 281, 288, 326]}}, "density_of_states": {"bin_width_cm-1": 20, "percent_of_modes": [0, 6, 12, 16, 11, 6, 5, 1, 4, 9, 7, 8, 5, 5, 3, 1, 1]}, "mean_frequency_cm-1": 141, "mean_frequency_by_element_cm-1": {"Ag": 79, "Ba": 86, "Y": 131, "S": 214}, "debye_temperature_of_the_mean_frequency_K": 271, "widest_gap_cm-1": 15, "branch_groups": [{"branches": 41, "range_cm-1": [0, 303], "kinetic_energy_percent": {"S": 42, "Ag": 36, "Ba": 15}}, {"branches": 1, "range_cm-1": [318, 334], "kinetic_energy_percent": {"S": 74, "Ag": 25}}], "zero_point_energy_meV_per_atom": 26.3, "vibrational_free_energy_meV_per_atom": {"50 K": 25, "100 K": 19, "200 K": -6, "298 K": -43, "600 K": -197, "1000 K": -462}, "vibrational_entropy_J_per_K_mol_atoms": {"50 K": 7.0, "100 K": 16.7, "200 K": 30.7, "298 K": 40.0, "600 K": 56.9, "1000 K": 69.6}, "isochoric_heat_capacity_J_per_K_mol_atoms": {"50 K": 10.4, "100 K": 17.5, "200 K": 22.4, "298 K": 23.7, "600 K": 24.6, "1000 K": 24.8}, "isochoric_specific_heat_at_298_K_J_per_g_K": 0.303, "mean_on_site_force_constant_N_per_m": {"Ag": 56, "Ba": 68, "Y": 103, "S": 93}, "rms_displacement_along_one_axis_at_298_K_Å": {"Ag": 0.149, "Ba": 0.104, "Y": 0.093, "S": 0.104}, "rms_displacement_along_one_axis_at_0_K_Å": {"Ag": 0.051, "Ba": 0.04, "Y": 0.041, "S": 0.054}, "rms_displacement_by_axis_at_298_K_Å": {"Ag": {"a": 0.159, "b": 0.16, "c": 0.126}, "Ba": {"a": 0.107, "b": 0.095, "c": 0.11}, "Y": {"a": 0.093, "b": 0.09, "c": 0.095}, "S": {"a": 0.105, "b": 0.105, "c": 0.104}}}, "ground_state": {"method": "r²SCAN", "program": "dft", "energy_above_hull_meV_per_atom": 0, "magnetic_order": "none"}, "notes_on_the_results": {"notes": ["The zone's boundary is listed only where a wave doubles the cell. The softest mode there has 45% of its kinetic energy on Ag, 27% on Ba and 18% on S, and moves the atoms mostly along b. Ag moves furthest."]}, "run_times": {"this_property": ["r²SCAN single point (14 atoms, 96 k-points): 22 s on 4 vCPUs (AMD EPYC).", "r²SCAN single point, 121 runs: from 14 s (14 atoms, 96 k-points) to 60 s (28 atoms, 48 k-points) on 16 vCPUs, summing to 68 min.", "r²SCAN DFPT permittivity and Born charges with their ground state (14 atoms, 60 k-points, further k-points of its own for the field's response): 47 s on 16 vCPUs (AMD EPYC).", "phonopy, phonon spectrum and thermal properties from given force constants (14 atoms): 5 s on 4 vCPUs (AMD EPYC).", "phonopy, phonon density of states from given force constants (14 atoms): 3 s on 4 vCPUs (AMD EPYC).", "phonopy, phonon dispersion from given force constants (14 atoms): 2 s on 4 vCPUs (AMD EPYC).", "Together these used 18 vCPU-hours."]}}